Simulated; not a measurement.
{"series": "Substitutional Se at the Lomer edge dislocation in diamond-cubic elements", "what_changes": "the host", "about": "These values are gathered from the members' own records, and the series may have further members that aren't given here. A pair of members is compared in the methods that have both. The methods disagree on it if two put it in opposite orders, each by more than any stated margin, and it's otherwise too close to tell if one is within that margin. Signs are counted likewise. A percentage is null where the mean size is within the margin. Agreement between methods doesn't show that they're right.", "quantities": [{"quantity": "the binding energy at the best place found, with the Fermi level at mid-gap unless a note says otherwise, in eV (positive for attraction)", "methods_and_checks": ["Plane-wave PAW DFT, on periodic arrays of dislocations 1 to 4 nm apart. r²SCAN relaxed the structures, and the other methods are single points. This kind of calculation missed its small check against measurements. In Si, r²SCAN binds neutral O 44% and neutral B 90% more strongly than measured, and neutral Au 53% more weakly, though measurements average over sites. A weaker check of sites, mostly against images of nitride alloys, passed with 9 of 10: in eight cases in GaN, AlN and diamond (four from one experiment) r²SCAN puts the solute on the observed side of the core, as its size alone would, and in GaN it picks the dislocation that gathers more Al, but not the one that gathers more Mg. Binding energies in other hosts, and the charge levels, are unchecked."], "members": [{"member": "Si", "note": "Its charge is +1 at the core and +1 in the perfect crystal. Its record lists other doubts.", "HSE06": 0.9}, {"member": "Ge", "note": "Its charge is +2 at the core and +2 in the perfect crystal. Its Fermi level is 12% of the way up the gap. In r²SCAN the clean cell would itself take up charge at that Fermi level, so the neutral line isn't the true reference there. Its record lists other doubts.", "r²SCAN": 0.67, "HSE06": 0.73, "dielectric-dependent r²SCAN hybrid": 0.68}]}]}